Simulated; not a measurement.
{"formula": "MgCo4P12O36", "space_group": "P1", "property": "magnetic moments under pressure", "method": {"name": "r²SCAN+U (U = 2.3 eV on Co), from cells of slightly less and more volume with the shape and atoms relaxed, at 0 K", "program": "dft", "known_error": "In our tests of r²SCAN on three strongly magnetic metals, the net moment's fall with pressure was within 12% of the measured one in two of them, but three times too small in YFe₂, and in 29 crystals whose d ln m/d ln V was 1 or more, another meta-GGA found no magnetic order in half, and typically differed by a factor of two in the rest."}, "notes": ["The remaining notes are on the crystal's structure and ground state.", "r²SCAN+U can choose the wrong magnetic order, or give one to a crystal that really has none."], "caution": "Some of these results are doubtful; see the notes after them.", "values": {"log_moment_slope_with_log_volume": 0.0, "hydrostatic_bulk_modulus_GPa": 81.2}, "structure": {"cell": {"a": 8.391, "b": 8.488, "c": 8.612, "alpha": 91.27, "beta": 90.38, "gamma": 90.24}, "sites": [["Mg", "1a", 0.0011, -0.0003, -0.0001], ["Co", "1a", 0.0228, 0.282, 0.7609], ["Co", "1a", 0.293, 0.7637, 0.9607], ["Co", "1a", 0.5223, 0.4915, 0.4658], ["Co", "1a", 0.7712, 0.9868, 0.2733], ["P", "1a", 0.1209, 0.8081, 0.2953], ["P", "1a", 0.184, 0.3157, 0.4297], ["P", "1a", 0.3352, 0.1471, 0.9246], ["P", "1a", 0.3536, 0.8283, 0.5591], ["P", "1a", 0.4478, 0.4394, 0.0644], ["P", "1a", 0.4648, 0.1205, 0.421], ["P", "1a", 0.6212, 0.949, 0.9188], ["P", "1a", 0.6844, 0.4563, 0.8052], ["P", "1a", 0.8295, 0.6178, 0.2932], ["P", "1a", 0.856, 0.9353, 0.6642], ["P", "1a", 0.9454, 0.3163, 0.1763], ["P", "1a", 0.9661, 0.6546, 0.8093], ["O", "1a", 0.0044, 0.67, 0.3499], ["O", "1a", 0.0204, 0.9404, 0.2324], ["O", "1a", 0.0352, 0.7609, 0.9361], ["O", "1a", 0.0608, 0.5162, 0.7605], ["O", "1a", 0.0566, 0.2626, 0.5354], ["O", "1a", 0.1058, 0.3601, 0.2682], ["O", "1a", 0.1935, 0.8585, 0.4592], ["O", "1a", 0.2446, 0.0093, 0.9884], ["O", "1a", 0.2475, 0.7491, 0.1908], ["O", "1a", 0.2566, 0.2295, 0.7942], ["O", "1a", 0.2885, 0.1688, 0.3723], ["O", "1a", 0.2908, 0.4479, 0.4819], ["O", "1a", 0.3037, 0.7992, 0.7208], ["O", "1a", 0.336, 0.5383, 0.9747], ["O", "1a", 0.3741, 0.2643, 0.0652], ["O", "1a", 0.432, 1.0015, 0.558], ["O", "1a", 0.4626, 0.7181, 0.4743], ["O", "1a", 0.4951, 0.4766, 0.2269], ["O", "1a", 0.5092, 0.0938, 0.8752], ["O", "1a", 0.5233, 0.8163, 0.9721], ["O", "1a", 0.5381, 0.0356, 0.2867], ["O", "1a", 0.5491, 0.2627, 0.4882], ["O", "1a", 0.5605, 0.5117, 0.6949], ["O", "1a", 0.6068, 0.4114, 0.9657], ["O", "1a", 0.6913, 0.9089, 0.7516], ["O", "1a", 0.7486, 0.7525, 0.2207], ["O", "1a", 0.7503, 0.5391, 0.427], ["O", "1a", 0.7573, 0.0029, 0.0213], ["O", "1a", 0.7924, 0.6046, 0.8619], ["O", "1a", 0.7912, 0.3241, 0.7575], ["O", "1a", 0.8219, 0.9754, 0.5028], ["O", "1a", 0.8372, 0.2148, 0.2654], ["O", "1a", 0.8717, 0.4882, 0.1598], ["O", "1a", 0.9296, 0.762, 0.6638], ["O", "1a", 0.9617, 0.0397, 0.7657], ["O", "1a", 0.9953, 0.2524, 0.0191]], "relaxed_in": "r²SCAN+U (U = 2.3 eV on Co)", "starting_structure": "a calculated one from the Materials Project"}, "ground_state": {"method": "r²SCAN+U", "program": "dft", "energy_above_hull_meV_per_atom": 23, "magnetic_order": "ferromagnetic", "kind_of_order_is_decided_in_this_method": false}, "notes_on_the_results": {"notes": ["With 2% less and more volume (steps of 0.02 in ln V), and the shape and atoms relaxed, in the same magnetic order, the pressure changes by +1.71 and −1.54 GPa, which is a bulk modulus of 81.2 GPa. Each 1% of volume changes a by 0.28%, b by 0.34% and c by 0.38%, and the angles too.", "The integral of the spin density's size, which is 0.27 μB per atom, changes by +0.01% when squeezed and by 0.00% when stretched, so d ln m/d ln V is 0.00. The net moment doesn't change.", "Its elastic constants didn't settle whether the structure is mechanically stable, and these results are for it with its symmetry kept.", "The remaining notes are on the crystal's structure and ground state.", "The magnetic order is undecided, since the lowest states are too close to rank with confidence.", "The ground state's Fermi level lies less than 0.1 eV above a gap of about 0.5 eV, with 2 electrons between them for every 53 atoms, and less than 0.1 eV below a gap of about 0.6 eV, with 1 hole between them for every 53 atoms.", "The crystal comes out as a metal with its U, which suits insulators: a U favours moments, and an order of charges or orbitals that would open a gap can be missed."]}, "run_times": {"this_property": ["r²SCAN+U relaxation in a fixed cell, 11 runs (53 atoms, 144 k-points, spin-polarised): from 11 min (9 steps) to 35 min (18 steps) on 16 vCPUs, summing to 3.8 h."]}}